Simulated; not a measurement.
{"formula": "Rb2InGaF6", "space_group": "R-3", "property": "electric field gradients and quadrupole couplings", "method": {"name": "r²SCAN", "program": "dft", "known_error": "In our tests on 74 crystals, 83 quadrupole couplings of various elements lay typically 10% from the measured ones, and within 25% four times in five, though small ones can be far off."}, "notes": ["The gradients are for atoms at rest. Vzz is the tensor's principal value of largest size. A coupling is the size of eQVzz/h, for the isotope's tabulated quadrupole moment Q (Stone, IAEA, INDC(NDS)-0833, 2021).", "Spin–orbit coupling is left out, which can move the gradients at and beside In. In our tests it moved some heavy elements' by next to nothing, and Bi's in Bi₂Se₃ by over half.", "The remaining notes are on the crystal's structure and ground state.", "The gap of a halide in r²SCAN is typically 25 to 35% too narrow, by our tests."], "structure": {"cell": {"a": 6.402, "c": 15.028}, "sites": [["Rb", "6c", 0, 0, 0.2531], ["In", "3a", 0, 0, 0], ["Ga", "3b", 0, 0, 0.5], ["F", "18f", 0.0602, 0.4748, 0.2398]], "relaxed_in": "r²SCAN", "starting_structure": "a calculated one from the Alexandria database"}, "values": {"sites": {"Rb": {"Vzz_1e21_V_per_m2": 0.99, "asymmetry": 0.0, "isotope": "87Rb", "quadrupole_coupling_size_MHz": 3.18, "highest_NQR_line_MHz": 1.59}, "In": {"Vzz_1e21_V_per_m2": 1.18, "asymmetry": 0.0, "isotope": "115In", "quadrupole_coupling_size_MHz": 22.0, "highest_NQR_line_MHz": 3.66}, "Ga": {"Vzz_1e21_V_per_m2": 0.043, "asymmetry": 0.0, "Vzz_axis": "along c", "isotope": "69Ga", "quadrupole_coupling_size_MHz": 0.177, "highest_NQR_line_MHz": 0.089}, "F": {"Vzz_1e21_V_per_m2": 8.72, "asymmetry": 0.03}}}, "ground_state": {"method": "r²SCAN", "program": "dft", "energy_above_hull_meV_per_atom": 54, "magnetic_order": "none"}, "notes_on_the_results": {"notes": ["By Löwdin's projections, Ga's p orbital along the axis of Vzz holds 0.40 electrons, and the two across it 0.39 each on average. These counts move charge from anions to cations, so they compare only between sites with like neighbours, and to about 0.03 electron. In our tests an imbalance of under 0.2 electron followed the gradient poorly."]}, "run_times": {"this_property": ["r²SCAN single point with electric field gradients (10 atoms, 6×6×6 k-mesh): 16 s on 4 vCPUs (Intel Xeon).", "r²SCAN single point (10 atoms, 6×6×6 k-mesh): 7 s on 4 vCPUs (AMD EPYC).", "Together these used 92 vCPU-seconds."]}}